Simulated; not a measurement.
{"formula": "Ba2AlRuO6", "space_group": "R-3m", "property": "orbital make-up of the electronic states", "method": {"name": "r²SCAN, with Löwdin's projections of the states", "program": "our DFT code", "known_error": "In our tests on 61 crystals, our DFT code and VASP agreed within 0.05 eV on a centre and 1 point on a share nine times in ten, but another choice of orbitals often changes a share by 10 to 60% of itself, and typically moves a centre by 0.1 eV, or by 0.3 for an early metal's d and 0.7 for a metal's p."}, "notes": ["Our DFT code projects the states on free atoms' orbitals, made orthogonal by Löwdin's method, and our own script averages over energy, so counts and shares are approximate.", "A shell's centre is the mean energy of the middle 80% of its filled states, over all its element's atoms, and its marks are the means around their 10% and 90% points. Its count includes its share of the bonds, so a formally empty shell has one too.", "What a shell has below the lowest energy that is counted, as in the 2s bands of N, O and F, is left out, so its count can be short.", "Energies are from the valence-band top, and states are counted down to −12 eV, or −17 for Ba 5p. A shell may have gaps between its marks, so its centre is a mean and needn't be a level. Weight in a distant band can pull a mark far out, and the centre too.", "The shares of the highest filled and the lowest empty state are means over any states that are degenerate with them. Those within 0.3 eV can differ, since a flatter band nearby can outweigh that state.", "The rest of the states lies in shells that aren't named, such as most elements' outer s, or in no orbital, as between the atoms. Most metals' empty p shells aren't projected on, so their neighbours' counts and shares take in part of that weight.", "The empty d shell of Ba is projected on for the shares, and not for the counts.", "The d shell of Ba is wide enough to take in part of the neighbours' states, so its weight in the filled states can be too high.", "These states are calculated without spin–orbit coupling, which would split Ba 5p.", "The remaining notes are on the crystal's structure and ground state.", "r²SCAN can choose the wrong magnetic order, or give one to a crystal that really has none."], "caution": "The crystal's structure or ground state is in some doubt; see the notes after the results.", "values": {"filled_shells": {"Ba 5p": {"electrons_per_atom": 5.9, "centre_eV": -10.83, "lower_mark_eV": -11.2, "upper_mark_eV": -9.3}, "Al 3p": {"electrons_per_atom": 0.6, "centre_eV": -4.37, "lower_mark_eV": -7.4, "upper_mark_eV": -1.8}, "Ru 4d": {"electrons_per_atom": 5.7, "centre_eV": -4.05, "lower_mark_eV": -6.1, "upper_mark_eV": -0.2}, "O 2p": {"electrons_per_atom": 5.1, "centre_eV": -2.66, "lower_mark_eV": -5.5, "upper_mark_eV": -0.8}}, "shares_within_0.3_eV_of_the_valence_band_top_percent": {"O 2p": 56, "Ru 4d": 38, "Ba 5d": 2, "Al 3p": 1, "the rest": 3}, "shares_within_0.3_eV_of_the_conduction_band_bottom_percent": {"Ru 4d": 60, "O 2p": 33, "Ba 5d": 3, "Al 3p": 1, "the rest": 3}, "shares_of_the_highest_filled_state_percent": {"O 2p": 58, "Ru 4d": 38, "Ba 5d": 2, "the rest": 2}, "shares_of_the_lowest_empty_state_percent": {"Ru 4d": 64, "O 2p": 28, "Ba 5d": 4, "the rest": 4}}, "structure": {"cell": {"a": 5.692, "c": 27.899}, "sites": [["Ba", "6c", 0, 0, 0.1286], ["Ba", "6c", 0, 0, 0.2857], ["Al", "3a", 0, 0, 0], ["Al", "3b", 0, 0, 0.5], ["Ru", "6c", 0, 0, 0.4084], ["O", "18h", 0.1487, 0.8513, 0.4563], ["O", "18h", 0.1635, 0.8365, 0.039]], "relaxed_in": "r²SCAN", "starting_structure": "a calculated one from the Alexandria database"}, "ground_state": {"method": "r²SCAN", "program": "our DFT code", "energy_above_hull_meV_per_atom": 0, "magnetic_order": "antiferromagnetic"}, "notes_on_the_results": {"notes": ["The highest energy at which Ba 5p holds most of the states is −10.42 eV, and the next band begins 3.50 eV above that.", "The remaining notes are on the crystal's structure and ground state.", "Without a U, the gap in r²SCAN of a compound with moments on an open d shell can be several times too narrow.", "The ground state leaves out spin–orbit coupling, which is strong on Ru, and can change or remove the moments, and with them the order and any gap."]}, "run_times": {"this_property": ["Our DFT code, r²SCAN single point with density of states, 2 runs (20 atoms, 5×5×5 k-mesh, 12×12×12 k-mesh for the density of states, spin-polarised): 82 s to 2.0 min each on 16 vCPUs (AMD EPYC).", "Of these, the runs added for the analysis of the shells (methods run: r²SCAN) used 32 vCPU-minutes.", "Of these, the runs added for the analysis of the band edges (methods run: r²SCAN) used 22 vCPU-minutes.", "A calculation may also rest on runs that weren't added for it."]}}